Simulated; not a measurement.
{"material": "amorphous SiO₂/largely crystalline HfO₂ with an oxide layer of 75% Tm and 25% Po", "family": "dipole layers between amorphous silica and largely crystalline hafnia", "design": {"dopant": "Po", "codopant": "Tm", "share": 75}, "added_cations_1e14_per_cm2": {"Po": 1.81, "Tm": 5.44}, "method": "Learned potentials made this structure. NEP89 quenched the two films, and PET-MAD relaxed them, and then, with every mass set to 25 u, melted the middle of the stack at 5000 K, held it at 3200 K for 4.5 ps, cooled it to 1400 K in 9 ps and then to 100 K, and relaxed it. r²SCAN in our DFT code at 500 eV (PAW, Γ point, dipole correction) then relaxed it for up to 12 steps, towards 0.12 eV/Å. Atoms tagged 0 stayed where the potentials put them, and those tagged 2 moved as one body. The undoped stacks' and crystalline oxides' values were calculated beforehand in our DFT code, with the same PAW files. A threshold shift is the vacuum step of a blank, which is the same stack with a layer of HfO₂, less this stack's. The learned potential is poor for open 4f shells, so it melted Lu in place of Tm, and only the DFT relaxation tells the two apart. There Tm is trivalent, with its 4f electrons held in the core, so their levels are left out of the gap.", "check_against_measurements": "This method missed its check: for six elements, differences between mean shifts were 0.32 V off, where 0.25 was allowed and predicting no change gives 0.44. That supports a large change's direction, and not its size. The other quantities are unchecked. No measured shift was compared for Po. No measured shift was compared for Tm.", "limits": "There is no silicon channel, gate metal or fixed charge, and the layer was put at the interface by hand. The potentials have no explicit long-range electrostatics. PET-MAD's energies favour large dipoles more than r²SCAN's do, so it probably exaggerates differences between layers. The slab's free faces can set its gap. The melt's height is fixed by an assumed volume for each oxide, which the added thickness mostly repeats.", "note": "This is one small glass. Its step scatters from glass to glass by 0.6 to 1.2 V, depending on the layer, so only the mean of many is a prediction. A state's shares are as our DFT code divides it among the atoms, and another division would give other shares.", "caution": "Some of these results are doubtful; see the notes after them.", "zero_of_the_shifts": "The blank only adds HfO₂ to HfO₂, which should shift nothing, yet its vacuum step lies 0.26 ± 0.05 V from that of the stack with no layer, for an unknown cause. So the zero of these shifts is unsure by about that much, and those from the blank were mostly more negative than the measured ones.", "threshold_shift_of_all_cells_V": {"mean": -0.529, "standard_error": 0.073, "cells": 125, "mean_from_the_stack_with_no_layer": -0.262}, "r2SCAN": {"vacuum_step_hafnia_less_silica_eV": -0.533, "slab_gap_eV": 0.516, "highest_filled_state_shares": {"O": 0.95, "Si": 0.0, "Hf": 0.05, "Tm": 0.0, "Po": 0.0}, "lowest_empty_state_shares": {"O": 0.47, "Si": 0.02, "Hf": 0.0, "Tm": 0.03, "Po": 0.48}, "threshold_shift_V": -0.351, "largest_force_left_eV_per_angstrom": 0.497, "dopants": {"Po": {"effective_coordination_number": 3.29, "oxygen_bond_angstrom": 2.065, "share_of_its_oxygens_on_Si": 0.43, "share_of_its_oxygens_on_Hf": 0.43}, "Tm": {"effective_coordination_number": 5.01, "oxygen_bond_angstrom": 2.175, "share_of_its_oxygens_on_Si": 0.59, "share_of_its_oxygens_on_Hf": 0.55}}, "Si_O_Si_bridges": 40, "oxygens_on_one_Si": 17, "O_O_bonds": 0}, "structure_from_the_learned_potentials": {"cell_angstrom": [10.5, 10.5, 29.0], "elements": "O Si O O O O Si O O O Si O O Si O O Si Si Si O O Si O O O Si Si O Si O O O Si O O Si Si O O Si O Si O Si O O O O Si Si O O Si O O Si O O Si O O O O O O O Si O O O Si O O O Hf O O O O O Hf O O Hf O O Hf O O O Hf O O O Hf O O O Hf O Hf O O O O O O O O O O O Hf O O Hf Hf Hf O O Hf O O Hf Hf Hf Hf Hf Hf Hf O O O Hf Hf Hf O O O O O O Hf O Tm Po O O O Tm Po O O Tm O O O Tm O Tm Tm O O O O", "tags": "010010001011001101110100101100110100100110001000000100100001011101101111112212221112112212212112212111222112122222112122222121222111111121111212111111111111111111111", "positions_angstrom": [[7.891, 5.193, 6.216], [9.276, 1.895, 10.574], [6.822, 0.282, 7.946], [1.609, 0.13, 7.897], [2.035, 1.287, 10.064], [0.536, 1.276, 5.775], [8.693, 3.921, 6.881], [8.406, 7.182, 7.918], [2.884, 9.497, 16.617], [0.491, 7.145, 7.81], [8.939, 4.754, 9.955], [7.816, 2.001, 9.764], [2.058, 3.404, 5.267], [9.74, 7.282, 8.856], [9.838, 6.118, 9.967], [7.181, 8.915, 9.69], [4.563, 2.6, 8.155], [4.682, 4.374, 15.6], [9.761, 2.898, 13.644], [7.453, 5.169, 10.406], [5.439, 8.671, 7.65], [8.566, 9.157, 10.481], [3.94, 5.146, 5.128], [1.858, 6.798, 5.537], [3.059, 5.056, 9.677], [4.308, 0.776, 5.826], [6.048, 5.791, 10.847], [4.653, 3.5, 16.965], [6.03, 9.64, 8.8], [7.02, 7.79, 5.744], [6.318, 6.72, 12.135], [4.203, 9.954, 14.302], [7.302, 1.797, 8.212], [9.825, 8.736, 9.545], [4.41, 7.724, 5.382], [0.564, 7.515, 6.214], [7.284, 7.912, 12.695], [9.622, 7.086, 5.586], [4.414, 2.258, 5.078], [3.719, 3.981, 10.688], [8.776, 0.155, 11.005], [1.221, 1.483, 8.699], [6.127, 2.892, 8.253], [3.434, 6.524, 5.864], [5.076, 4.589, 11.33], [3.928, 3.719, 7.201], [5.436, 10.142, 5.469], [4.317, 1.161, 7.418], [8.194, 6.815, 6.337], [3.628, 3.622, 5.612], [8.135, 2.38, 6.928], [8.738, 4.11, 13.595], [0.884, 2.815, 6.196], [3.536, 6.479, 7.474], [10.192, 1.498, 9.256], [1.424, 10.497, 6.275], [8.848, 4.271, 8.441], [2.868, 0.084, 5.538], [5.616, 8.594, 6.033], [9.647, 3.558, 10.734], [0.703, 9.109, 5.956], [2.828, 7.653, 9.825], [2.868, 3.357, 11.862], [4.926, 10.232, 9.77], [10.112, 3.799, 6.107], [4.128, 2.682, 9.718], [3.67, 6.459, 9.098], [1.507, 2.741, 7.712], [5.234, 6.511, 9.613], [8.606, 8.099, 11.715], [2.787, 9.965, 15.086], [4.679, 5.892, 18.16], [1.406, 6.121, 18.197], [6.65, 0.85, 20.264], [10.069, 0.666, 22.393], [8.322, 10.05, 22.106], [9.843, 0.938, 20.227], [6.57, 9.728, 23.918], [8.32, 7.326, 21.914], [8.317, 2.076, 21.906], [9.961, 5.121, 17.822], [0.806, 3.383, 13.948], [1.242, 0.924, 17.792], [4.818, 8.58, 23.495], [10.057, 6.567, 20.124], [3.254, 5.182, 15.675], [1.318, 8.582, 23.498], [1.318, 4.803, 22.108], [4.794, 0.578, 18.31], [4.818, 10.051, 22.103], [8.318, 3.327, 23.492], [1.587, 9.223, 14.245], [8.319, 4.801, 22.106], [2.472, 6.438, 12.66], [8.137, 7.352, 19.772], [3.07, 2.035, 23.862], [3.073, 7.286, 23.871], [5.234, 1.362, 12.478], [6.569, 5.915, 22.397], [3.183, 0.756, 20.269], [8.159, 0.593, 15.863], [8.626, 10.045, 14.211], [4.816, 4.802, 22.107], [6.565, 7.287, 23.866], [6.568, 2.035, 23.86], [3.028, 6.066, 20.333], [6.726, 1.453, 14.716], [4.815, 7.327, 21.911], [8.177, 6.263, 18.158], [4.816, 2.076, 21.906], [10.065, 2.034, 23.865], [1.318, 10.052, 22.106], [3.068, 0.666, 22.391], [1.315, 7.329, 21.916], [1.004, 9.155, 19.143], [8.331, 2.335, 19.791], [8.32, 8.579, 23.497], [2.939, 4.71, 17.845], [3.067, 9.728, 23.919], [1.315, 2.079, 21.908], [4.817, 3.327, 23.492], [10.07, 9.726, 23.922], [10.066, 7.284, 23.874], [1.483, 7.311, 19.781], [10.068, 5.917, 22.4], [10.118, 10.423, 18.547], [1.317, 3.329, 23.494], [6.57, 0.664, 22.39], [3.067, 5.917, 22.399], [6.676, 10.142, 18.561], [6.821, 9.904, 16.643], [3.387, 3.42, 19.25], [9.593, 1.962, 15.031], [4.767, 1.392, 14.347], [4.77, 7.048, 19.766], [4.706, 2.076, 19.753], [6.568, 4.475, 23.92], [6.564, 6.047, 20.295], [8.574, 9.161, 19.043], [1.118, 3.89, 17.128], [4.392, 3.452, 14.277], [10.068, 4.474, 23.922], [2.844, 10.208, 18.501], [3.066, 4.475, 23.922], [6.581, 4.765, 17.881], [9.935, 8.413, 14.884], [6.087, 5.161, 15.638], [9.379, 1.881, 12.366], [6.499, 3.184, 19.293], [7.395, 0.615, 12.737], [2.021, 8.105, 11.699], [6.212, 8.406, 19.359], [2.663, 1.172, 15.085], [0.999, 2.149, 16.02], [7.962, 7.398, 14.097], [9.433, 3.848, 19.272], [8.376, 1.158, 17.989], [2.512, 4.537, 13.584], [9.816, 6.583, 15.96], [3.791, 0.84, 10.983], [8.123, 5.418, 15.019], [6.504, 9.289, 12.632], [3.35, 8.42, 19.325], [8.546, 4.216, 16.725], [9.789, 9.74, 16.482]]}, "structure_after_r2SCAN": {"cell_angstrom": [10.5, 10.5, 29.0], "elements": "O Si O O O O Si O O O Si O O Si O O Si Si Si O O Si O O O Si Si O Si O O O Si O O Si Si O O Si O Si O Si O O O O Si Si O O Si O O Si O O Si O O O O O O O Si O O O Si O O O Hf O O O O O Hf O O Hf O O Hf O O O Hf O O O Hf O O O Hf O Hf O O O O O O O O O O O Hf O O Hf Hf Hf O O Hf O O Hf Hf Hf Hf Hf Hf Hf O O O Hf Hf Hf O O O O O O Hf O Tm Po O O O Tm Po O O Tm O O O Tm O Tm Tm O O O O", "tags": "010010001011001101110100101100110100100110001000000100100001011101101111112212221112112212212112212111222112122222112122222121222111111121111212111111111111111111111", "positions_angstrom": [[7.891, 5.193, 6.216], [9.25, 1.935, 10.539], [6.822, 0.282, 7.946], [1.609, 0.13, 7.897], [1.994, 1.196, 10.086], [0.536, 1.276, 5.775], [8.693, 3.921, 6.881], [8.406, 7.182, 7.918], [2.375, 9.717, 15.831], [0.491, 7.145, 7.81], [8.927, 4.767, 9.95], [7.779, 2.011, 9.777], [2.058, 3.404, 5.267], [9.74, 7.282, 8.856], [9.833, 6.14, 9.987], [7.224, 8.899, 9.63], [4.563, 2.6, 8.155], [4.16, 4.666, 15.417], [9.312, 3.071, 13.527], [7.441, 5.198, 10.401], [5.439, 8.671, 7.65], [8.547, 9.189, 10.482], [3.94, 5.146, 5.128], [1.858, 6.798, 5.537], [2.986, 5.144, 9.667], [4.308, 0.776, 5.826], [5.999, 5.785, 10.781], [4.226, 3.57, 16.594], [6.03, 9.64, 8.8], [7.02, 7.79, 5.744], [6.188, 6.772, 12.054], [3.83, 10.527, 13.414], [7.302, 1.797, 8.212], [9.866, 8.698, 9.631], [4.41, 7.724, 5.382], [0.564, 7.515, 6.214], [7.006, 8.088, 12.54], [9.622, 7.086, 5.586], [4.414, 2.258, 5.078], [3.627, 4.001, 10.627], [8.823, 0.172, 10.955], [1.221, 1.483, 8.699], [6.127, 2.892, 8.253], [3.434, 6.524, 5.864], [5.006, 4.602, 11.238], [3.928, 3.719, 7.201], [5.436, 10.142, 5.469], [4.317, 1.161, 7.418], [8.194, 6.815, 6.337], [3.628, 3.622, 5.612], [8.135, 2.38, 6.928], [8.252, 4.244, 13.402], [0.884, 2.815, 6.196], [3.536, 6.479, 7.474], [10.177, 1.531, 9.228], [1.424, 10.497, 6.275], [8.848, 4.271, 8.441], [2.868, 0.084, 5.538], [5.616, 8.594, 6.033], [9.696, 3.589, 10.695], [0.703, 9.109, 5.956], [2.84, 7.754, 9.881], [2.652, 3.485, 11.754], [4.954, 10.234, 9.791], [10.112, 3.799, 6.107], [4.014, 2.7, 9.672], [3.646, 6.519, 9.095], [1.507, 2.741, 7.712], [5.22, 6.54, 9.554], [8.488, 8.177, 11.765], [2.486, 10.344, 14.352], [4.058, 5.954, 17.833], [0.738, 6.264, 17.836], [5.97, 0.863, 19.885], [9.384, 0.694, 22.019], [7.636, 10.077, 21.732], [9.21, 1.028, 19.898], [5.884, 9.755, 23.544], [7.635, 7.354, 21.54], [7.631, 2.104, 21.533], [9.334, 5.208, 17.615], [0.347, 3.559, 13.769], [0.681, 0.93, 17.387], [4.133, 8.608, 23.121], [9.404, 6.61, 19.712], [2.635, 5.282, 15.483], [0.632, 8.61, 23.125], [0.632, 4.831, 21.735], [4.183, 0.617, 17.872], [4.133, 10.078, 21.73], [7.632, 3.355, 23.119], [1.522, 9.53, 13.212], [7.634, 4.829, 21.733], [1.659, 6.63, 12.48], [7.483, 7.454, 19.417], [2.384, 2.063, 23.488], [2.388, 7.314, 23.497], [5.175, 1.86, 12.164], [5.883, 5.943, 22.024], [2.539, 0.708, 19.804], [7.658, 0.728, 15.618], [8.233, 10.213, 13.957], [4.131, 4.83, 21.733], [5.88, 7.315, 23.492], [5.882, 2.063, 23.486], [2.36, 6.101, 19.904], [6.359, 1.703, 14.451], [4.129, 7.355, 21.537], [7.574, 6.419, 17.779], [4.131, 2.104, 21.533], [9.379, 2.062, 23.492], [0.632, 10.079, 21.732], [2.382, 0.694, 22.018], [0.63, 7.357, 21.542], [0.414, 9.235, 18.778], [7.652, 2.392, 19.476], [7.634, 8.607, 23.123], [2.283, 4.878, 17.67], [2.382, 9.756, 23.545], [0.629, 2.106, 21.535], [4.132, 3.355, 23.118], [9.385, 9.754, 23.548], [9.38, 7.312, 23.501], [0.821, 7.408, 19.437], [9.382, 5.945, 22.026], [9.534, 10.512, 18.266], [0.631, 3.357, 23.121], [5.885, 0.692, 22.017], [2.382, 5.945, 22.025], [6.078, 10.199, 18.177], [6.262, 10.023, 16.24], [2.765, 3.436, 18.887], [9.168, 2.117, 14.887], [4.479, 1.928, 13.971], [4.125, 7.141, 19.409], [4.062, 2.073, 19.385], [5.882, 4.503, 23.546], [5.913, 6.089, 19.874], [7.96, 9.266, 18.733], [0.511, 3.968, 16.958], [4.05, 3.919, 13.952], [9.382, 4.502, 23.549], [2.286, 10.245, 18.008], [2.381, 4.503, 23.548], [5.991, 4.875, 17.709], [9.362, 8.491, 14.703], [5.498, 5.551, 15.484], [9.061, 1.998, 12.277], [5.829, 3.22, 19.022], [7.117, 0.824, 12.448], [1.503, 8.238, 11.436], [5.579, 8.47, 18.966], [2.335, 1.513, 14.596], [0.621, 2.301, 15.762], [7.495, 7.685, 14.059], [8.707, 3.957, 19.027], [7.766, 1.244, 17.677], [2.021, 4.699, 13.36], [9.289, 6.665, 15.675], [3.754, 0.765, 11.057], [7.536, 5.56, 14.834], [6.235, 9.437, 12.263], [2.716, 8.428, 18.763], [7.928, 4.314, 16.464], [9.172, 9.758, 16.28]]}, "notes_on_the_results": {"known_limit": "Where our DFT code holds a lanthanide's 4f shell in the core, it uses pslibrary's PAW files with an added f projector. That projector was set by agreement with VASP, so a repeat in VASP isn't wholly independent. "}, "run_times": ["melt and quench of 2 cells with the learned potential PET-MAD, 64 runs (165 atoms): 2,279 to 7,648 s each on 4 vCPUs (AMD EPYC, Intel Xeon).", "r²SCAN relaxation in our DFT code, 127 runs (165 atoms): 363 to 1,879 s each on 16 vCPUs (AMD EPYC, Intel Xeon).", "HSE06 single point in our DFT code, 4 runs (165 atoms): 775 to 1,304 s each on 16 vCPUs (AMD EPYC, Intel Xeon)."]}